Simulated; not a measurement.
{"formula": "Sr3Ag2Sn4", "space_group": "C2/m", "property": "plasma frequency and Fermi velocity", "method": {"name": "r²SCAN", "program": "The DFT code and BoltzTraP2 26.3.1", "known_error": "In our tests on 28 metals, its plasma frequencies missed the measured ones by 13% in the median and were mostly too high, most of all in the magnets Fe and FeSn, at 1.7 and 2.6 times the measured."}, "notes": ["BoltzTraP2 interpolated the bands from 1675 irreducible k-points. The sums over the Fermi surface are at 300 K, without spin–orbit coupling. The plasma frequency is Drude's, unscreened. All electrons are taken to have one mean free path λ, which isn't calculated. Correlations that make electrons heavier are left out."], "values": {"plasma_frequency_eV": 3.06, "rms_fermi_velocity_1e5_m_per_s": 5.18, "resistivity_times_mean_free_path_1e-16_ohm_m2": 28.9, "lowest_plasma_frequency_eV": 1.84, "highest_plasma_frequency_eV": 3.63, "resistivity_times_mean_free_path_along_best_axis_1e-16_ohm_m2": 20.5, "resistivity_times_mean_free_path_along_worst_axis_1e-16_ohm_m2": 70.1}, "structure": {"cell": {"a": 11.868, "b": 4.85, "c": 9.406, "beta": 104.13}, "sites": [["Sr", "2a", 0, 0, 0], ["Sr", "4i", 0.3715, 0, 0.3084], ["Ag", "4i", 0.3159, 0, 0.6431], ["Sn", "4i", 0.0888, 0, 0.4139], ["Sn", "4i", 0.2908, 0, 0.9337]], "relaxed_in": "r²SCAN", "starting_structure": "a calculated one from the Alexandria database"}, "ground_state": {"method": "r²SCAN", "program": "dft", "energy_above_hull_meV_per_atom": 19, "magnetic_order": "none"}, "notes_on_the_results": {"notes": ["The plasma frequency is 3.63 eV along b, 3.40 at 10° from a and 1.84 at 10° from the normal to the ab plane, with a root mean square of 3.06. On their own k-mesh, these sums have 0.39 states per eV and atom at the Fermi level.", "The resistivity times λ is 20.5 × 10⁻¹⁶ Ω m² along b, 24.6 at 9° from a and 70.1 at 9° from the normal to the ab plane, with a harmonic mean of 28.9."]}, "run_times": {"this_property": ["r²SCAN single point with band energies, 7 runs (9 atoms, 192 k-points): from 14 s (bands at 224 k-points) to 42 s (bands at 1,675 k-points) on 16 vCPUs (AMD EPYC), summing to 2.5 min.", "BoltzTraP2, band interpolation and Boltzmann transport, 4 runs (9 atoms, 5 bands): from 2 s (86 irreducible k-points) to 11 s (1,675 irreducible k-points) on 4 vCPUs (AMD EPYC), summing to 20 s.", "Together these used 42 vCPU-minutes."]}}